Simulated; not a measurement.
{"molecule": "ZrCl", "what": "How zirconium monochloride ionises, takes up an electron and breaks into ions, in the gas", "formula": "ClZr", "about": "Each species is calculated as one molecule in vacuum, in its lowest form found. Molecules are chosen to fill series, and some have never been made.", "series": ["The ions of MCl, in the gas", "The ions of ZrX, in the gas", "The ions of ZrCpₙCl, in the gas", "The ions of ZrHₙCl, in the gas", "The ions of ZrFₙCl, in the gas", "The ions of ZrClₙ, in the gas", "The ions of ZrClBrₙ, in the gas", "The ions of ZrCl(NH2)ₙ, in the gas", "The ions of ZrCl(NMe2)ₙ, in the gas", "The ions of ZrCl(OH)ₙ, in the gas", "The ions of ZrCl(OMe)ₙ, in the gas", "Ions by the loss of Cl from MCl, in the gas", "Ions by the loss of X from ZrX, in the gas", "Ions by the loss of Cl from ZrCpₙCl, in the gas", "Ions by the loss of Cl from ZrHₙCl, in the gas", "Ions by the loss of Cl from ZrFₙCl, in the gas", "Ions by the loss of Cl from ZrClₙ, in the gas", "Ions by the loss of Cl from ZrClBrₙ, in the gas", "Ions by the loss of Cl from ZrCl(NH2)ₙ, in the gas", "Ions by the loss of Cl from ZrCl(NMe2)ₙ, in the gas", "Ions by the loss of Cl from ZrCl(OH)ₙ, in the gas", "Ions by the loss of Cl from ZrCl(OMe)ₙ, in the gas"], "method": {"program": "PySCF 2.15.1, with density fitting. Our own code converges most of its orbitals, by direct minimisation, moves the atoms, and does some of its sums in a faster order.", "structures": "Relaxed in ωB97X-D3(BJ) and def2-TZVP (def2-SVP on C and H past 12 atoms), with core potentials beyond Kr, and with diffuse s and p functions for an anion. Differences of its forces gave the harmonic vibrations. Hirshfeld's charges and spins rest on spherical, spin-restricted Hartree–Fock atoms in their ground configurations, with fractional fillings.", "search": "A neutral's shapes, conformers and spins were searched with the learned potential OrbMol-v2, and then with DFT. Each ion was relaxed in its likely spins, first in def2-SVP, from the neutral's structure, from forms that the potential proposed and, with up to 8 atoms, from stretched and bent ones. It's the lowest form that any start reached, even if its bonds changed. Other isomers weren't searched for, and may lie lower.", "energies": "Differences of single points on those structures, with all electrons and scalar relativity (X2C), in x2c-TZVPPall with diffuse s, p and d functions (on H, x2c-TZVPall with a diffuse s). Each electronic state is the lowest found in ωB97X-D3(BJ), and the other methods start from it. Open shells are unrestricted, and so is a singlet where that was found to lower it. The main method is ωB97M-V, whose VV10 term is added after convergence, and B2GP-PLYP is a double hybrid. Each species has the spin that is lowest in ωB97M-V, unless all three other functionals put another lower. PBE0, and r²SCAN more so, tend to spread a hole or an extra electron too widely, which makes such ions too stable. An anion counts only if it holds its electron, in ωB97M-V and at its own structure, since the energy of one that doesn't depends on the basis.", "CCSD(T)": "On BHandHLYP's determinant of the same state, in x2c-QZVPPall with diffuse s to f functions (on H, x2c-TZVPPall with diffuse s and p). The empty orbitals are cut to the natural ones with fillings over about 10⁻⁴, and MP2 adds the rest. The valence is correlated, with the outer core of groups 1 to 12 and the filled d shell of groups 13 and 14. It isn't extrapolated to a complete basis.", "shared_terms": "Every method's value includes the same spin–orbit shift, from two-component X2C with Boettger's screening, in a split-valence basis, with 30% exact and 70% non-collinear Slater exchange, whose spin part is scaled where a transition metal's spin would otherwise change. In tests that scaling itself lowered a state by up to 0.14 eV (2% of an ionisation energy), and which states had it isn't recorded. The shift can also miss much of a degenerate level's lowering, which matters most in small radicals of heavy metals. Adiabatic values and thresholds are for 0 K, with the same unscaled zero-point energies. Vertical ones have none. An affinity is positive where the anion lies below the neutral.", "neutrals_whose_search_was_refined_in_PBE0-D3(BJ)_in_dft": ["ZrCl"]}, "checks_against_measurements": ["On 24 measured vertical ionisation energies of transition metals' compounds (d⁰ and d¹⁰ halides and oxides, metallocenes and two carbonyls), ωB97M-V is off by a mean of 0.22 eV (2.3%), which passes the limit of 5% that was set beforehand, as do its trends. Its mean signed error is -0.7%, and its largest is 0.64 eV. Its differences between related molecules are 32% off, and 27 of the 30 that are clearly not zero have the right sign. The other methods' mean errors are PBE0-D3(BJ) 3.5% on 24, r²SCAN-D4 4.2% on 24, B2GP-PLYP-D3(BJ) 4.2% on 24, CCSD(T) 1.6% on 16.", "On 23 measured adiabatic ionisation energies of transition metals' compounds (small oxides, carbonyls, Cp compounds and three monofluorides), ωB97M-V is off by a mean of 0.22 eV (2.9%), which passes the limit of 5% that was set beforehand, as do its trends. It had no case like this one, so this counts as unchecked.", "On 36 measured adiabatic electron affinities of transition metals' compounds (mostly oxides and carbonyls, with only two halides), ωB97M-V is off by a mean of 0.20 eV (9.8%), which passes the limit of 12% that was set beforehand, as do its trends. It had no case like this one, so this counts as unchecked.", "On 14 measured vertical detachment energies (two thirds of them of metal halides' closed-shell anions), ωB97M-V is off by a mean of 0.13 eV (2.7%), but that is too few to judge. It gave no value for 1 more. Its mean signed error is -2.0%, and its largest is 0.22 eV. Its differences between related molecules are 17% off, and 5 of the 5 that are clearly not zero have the right sign. The other methods' mean errors are PBE0-D3(BJ) 11.1% on 14, r²SCAN-D4 15.0% on 14, B2GP-PLYP-D3(BJ) 5.4% on 14, CCSD(T) 1.2% on 14.", "On 16 measured thresholds of dissociative ionisation (of halomethanes, three hydrides and three carbonyls), ωB97M-V is off by a mean of 0.25 eV (2.1%), which passes the limit of 3% that was set beforehand, as do its trends. It had no case like this one, so this counts as unchecked.", "Vertical affinities and the other thresholds have no check of their own."], "check_of_the_search": "120 of these molecules, of up to 25 atoms, were drawn at random and calculated again from other starts, with twice the search. Of 63 main-group ones, 59 kept their ionisation energies and adiabatic affinity within 0.05 eV (about 0.5% of an ionisation energy), and in 1 a value changed by over 0.2 eV or only one search found the ion. Of 57 with a transition metal, 54 kept their ionisation energies and adiabatic affinity within 0.05 eV (about 0.5% of an ionisation energy), and in none a value changed by over 0.2 eV or only one search found the ion.", "check_in_a_second_code": "Psi4 1.11 repeated ωB97M-V's single points for 56 small molecules drawn at random, from its own first guess and with no search for the electronic state. Of 99 adiabatic ionisation energies and affinities, 88 agree within 0.02 eV (about 0.2% of an ionisation energy, or 1% of an affinity), and 9 differ by over 0.1 eV. In 8 of those Psi4's total energies are the higher, as they would be if it stopped in a higher state. The median difference is 0.3 meV. ", "doubts": ["One determinant may give only part of the spin–orbit lowering of the free Zr, so thresholds that produce it may be too high.", "One determinant may give only part of the spin–orbit lowering of the free Zr⁺, so thresholds that produce it may be too high.", "One determinant may give only part of the spin–orbit lowering of the free Zr⁻, so thresholds that produce it may be too high.", "Some of these results are doubtful; see the notes after them."], "ionisation": {"vertical_ionisation_energy": {"eV": {"ωB97M-V": 6.63, "PBE0-D3(BJ)": 6.76, "r²SCAN-D4": 6.79, "B2GP-PLYP-D3(BJ)": 6.58, "CCSD(T)": 6.61}, "agreement": "They agree on its sign, and span 0.21 eV (3% of ωB97M-V's).", "of_which_eV": {"spin–orbit": -0.01}}, "adiabatic_ionisation_energy": {"eV": {"ωB97M-V": 6.52, "PBE0-D3(BJ)": 6.62, "r²SCAN-D4": 6.67, "B2GP-PLYP-D3(BJ)": 6.46, "CCSD(T)": 6.48}, "agreement": "They agree on its sign, and span 0.21 eV (3% of ωB97M-V's).", "of_which_eV": {"zero-point": 0.01, "spin–orbit": -0.01}}, "the_ion's_relaxation_from_the_neutral's_structure_in_ωB97M-V_eV": -0.12, "the_orbital_that_is_emptied_in_ωB97M-V": {"percent_on": {"Zr 4d": 92, "beyond the free atoms' filled and partly filled shells": 6}, "rms_radius_Å": 1.4, "without_that_electron_it_is_a": "triplet"}}, "attachment": {"vertical_electron_affinity": {"eV": {"ωB97M-V": 1.08, "PBE0-D3(BJ)": 0.92, "r²SCAN-D4": 0.87, "B2GP-PLYP-D3(BJ)": 1.03, "CCSD(T)": 1.26}, "agreement": "They agree on its sign, and span 0.39 eV (36% of ωB97M-V's).", "of_which_eV": {"spin–orbit": 0.01}}, "adiabatic_electron_affinity": {"eV": {"ωB97M-V": 1.13, "PBE0-D3(BJ)": 0.95, "r²SCAN-D4": 0.9, "B2GP-PLYP-D3(BJ)": 1.08, "CCSD(T)": 1.3}, "agreement": "They agree on its sign, and span 0.40 eV (35% of ωB97M-V's).", "of_which_eV": {"zero-point": 0.0, "spin–orbit": 0.01}}, "anion's_vertical_detachment_energy": {"eV": {"ωB97M-V": 1.16, "PBE0-D3(BJ)": 1.0, "r²SCAN-D4": 0.95, "B2GP-PLYP-D3(BJ)": 1.11, "CCSD(T)": 1.34}, "agreement": "They agree on its sign, and span 0.39 eV (34% of ωB97M-V's).", "of_which_eV": {"spin–orbit": 0.01}}, "the_ion's_relaxation_from_the_neutral's_structure_in_ωB97M-V_eV": -0.04, "the_extra_electron's_orbital_in_the_relaxed_anion_in_ωB97M-V": {"percent_on": {"Zr 5s": 82, "beyond the free atoms' filled and partly filled shells": 13}, "rms_radius_Å": 2.7, "without_that_electron_it_is_a": "quartet"}}, "breaking": {"a_threshold_is": "The least energy that an electron has to bring, for two parts at rest in their lowest forms. An ion can appear later than that, since no barrier or rate of breaking is calculated, and attachment happens only at the molecule's resonances, which aren't calculated either. A negative threshold means that the step gives out energy. To break a bond into neutrals or an ion pair, an electron usually has to excite the molecule first, which can take several eV more than the energy given. Only the breaks that are listed were calculated, and another, such as one within a ligand or the loss of H2 or HX, may need less.", "breaks": [{"parts": [{"species": "Zr", "name": "zirconium atom", "spins": {"Zr": "triplet", "Zr⁺": "quartet", "Zr⁻": "quartet"}, "in_ωB97M-V_eV": {"adiabatic ionisation energy": 6.56, "adiabatic electron affinity": 0.29}}, {"species": "Cl", "name": "chlorine atom", "spins": {"Cl": "doublet", "Cl⁺": "triplet", "Cl⁻": "singlet"}, "in_ωB97M-V_eV": {"adiabatic ionisation energy": 12.99, "adiabatic electron affinity": 3.59}}], "thresholds": [{"bond dissociation energy at 0 K": "ZrCl → Zr + Cl", "eV": {"ωB97M-V": 4.64, "PBE0-D3(BJ)": 5.01, "r²SCAN-D4": 5.09, "B2GP-PLYP-D3(BJ)": 4.62, "CCSD(T)": 4.48}, "agreement": "They agree on its sign, and span 0.61 eV (13% of ωB97M-V's).", "of_which_eV": {"zero-point": -0.02, "spin–orbit": -0.08}}, {"dissociative ionisation": "e⁻ + ZrCl → Zr⁺ + Cl + 2 e⁻", "eV": {"ωB97M-V": 11.2, "PBE0-D3(BJ)": 11.33, "r²SCAN-D4": 11.45, "B2GP-PLYP-D3(BJ)": 11.14, "CCSD(T)": 11.11}, "agreement": "They agree on its sign, and span 0.34 eV (3% of ωB97M-V's).", "of_which_eV": {"zero-point": -0.02, "spin–orbit": -0.04}, "dissociation_energy_of_ZrCl⁺_into_these_in_ωB97M-V_eV": 4.67}, {"dissociative ionisation": "e⁻ + ZrCl → Zr + Cl⁺ + 2 e⁻", "eV": {"ωB97M-V": 17.62, "PBE0-D3(BJ)": 17.98, "r²SCAN-D4": 18.11, "B2GP-PLYP-D3(BJ)": 17.51, "CCSD(T)": 17.38}, "agreement": "They agree on its sign, and span 0.73 eV (4% of ωB97M-V's).", "of_which_eV": {"zero-point": -0.02, "spin–orbit": -0.06}, "dissociation_energy_of_ZrCl⁺_into_these_in_ωB97M-V_eV": 11.1}, {"dissociative attachment": "e⁻ + ZrCl → Zr⁻ + Cl", "eV": {"ωB97M-V": 4.35, "PBE0-D3(BJ)": 4.4, "r²SCAN-D4": 4.42, "B2GP-PLYP-D3(BJ)": 4.43, "CCSD(T)": 4.17}, "agreement": "They agree on its sign, and span 0.26 eV (6% of ωB97M-V's).", "of_which_eV": {"zero-point": -0.02, "spin–orbit": -0.04}, "dissociation_energy_of_ZrCl⁻_into_these_in_ωB97M-V_eV": 5.48}, {"dissociative attachment": "e⁻ + ZrCl → Zr + Cl⁻", "eV": {"ωB97M-V": 1.05, "PBE0-D3(BJ)": 1.49, "r²SCAN-D4": 1.52, "B2GP-PLYP-D3(BJ)": 1.11, "CCSD(T)": 0.96}, "agreement": "They agree on its sign, and span 0.56 eV (53% of ωB97M-V's).", "of_which_eV": {"zero-point": -0.02, "spin–orbit": -0.04}, "dissociation_energy_of_ZrCl⁻_into_these_in_ωB97M-V_eV": 2.18}, {"ion pair": "e⁻ + ZrCl → Zr⁺ + Cl⁻ + e⁻", "eV": {"ωB97M-V": 7.61, "PBE0-D3(BJ)": 7.81, "r²SCAN-D4": 7.87, "B2GP-PLYP-D3(BJ)": 7.63, "CCSD(T)": 7.58}, "agreement": "They agree on its sign, and span 0.29 eV (4% of ωB97M-V's).", "of_which_eV": {"zero-point": -0.02, "spin–orbit": 0.0}}]}], "notes": ["In ωB97M-V the lowest dissociative ionisation here is e⁻ + ZrCl → Zr⁺ + Cl + 2 e⁻, at 11.20 eV. It's the lowest in the other methods too.", "In ωB97M-V the lowest dissociative attachment here is e⁻ + ZrCl → Zr + Cl⁻, at 1.05 eV. It's the lowest in the other methods too."]}, "structures": [{"species": "ZrCl", "spin": "quartet", "⟨S²⟩_in_ωB97M-V": 3.75, "spins_relaxed": ["doublet", "quartet"], "electronic_energies_of_other_low_spins_over_this_one_eV": {"doublet": {"ωB97M-V": 0.0, "PBE0-D3(BJ)": 0.35, "r²SCAN-D4": 0.22, "B2GP-PLYP-D3(BJ)": 0.06}}, "in_ωB97X-D3(BJ)": {"parts": [{"part": "Zr", "count": 1, "Hirshfeld_charge_e": 0.27, "Hirshfeld_spin": 2.94}, {"part": "Cl", "count": 1, "distances_Å": {"Zr–Cl": 2.359}, "Hirshfeld_charge_e": -0.27, "Hirshfeld_spin": 0.06}], "zero_point_energy_eV": 0.023, "harmonic_wavenumbers_cm⁻¹": "376", "atoms_Å": "Zr 0.000 0.000 0.000; Cl -2.325 -0.002 -0.396"}}, {"species": "ZrCl⁺", "spin": "triplet", "⟨S²⟩_in_ωB97M-V": 2.0, "spins_relaxed": ["singlet", "triplet"], "electronic_energies_of_other_low_spins_over_this_one_eV": {"singlet": {"ωB97M-V": 0.17, "PBE0-D3(BJ)": 0.22, "r²SCAN-D4": 0.21, "B2GP-PLYP-D3(BJ)": 0.21, "note": "This is a mixture of spins (⟨S²⟩ is 1.00 in ωB97M-V), so the pure singlet's gap may differ much. It's probably about twice as large."}}, "starts_relaxed": {"by DFT": 8}, "in_ωB97X-D3(BJ)": {"parts": [{"part": "Zr", "count": 1, "Hirshfeld_charge_e": 1.04, "Hirshfeld_spin": 1.98}, {"part": "Cl", "count": 1, "distances_Å": {"Zr–Cl": 2.234}, "Hirshfeld_charge_e": -0.04, "Hirshfeld_spin": 0.03}], "zero_point_energy_eV": 0.029, "harmonic_wavenumbers_cm⁻¹": "469", "atoms_Å": "Zr 0.000 0.000 0.000; Cl -2.211 0.010 -0.317"}}, {"species": "ZrCl⁻", "spin": "triplet", "⟨S²⟩_in_ωB97M-V": 2.04, "spins_relaxed": ["singlet", "triplet", "quintet"], "electronic_energies_of_other_low_spins_over_this_one_eV": {"singlet": {"ωB97M-V": 0.3, "PBE0-D3(BJ)": 0.28, "r²SCAN-D4": 0.22, "B2GP-PLYP-D3(BJ)": 0.3, "note": "This is a mixture of spins (⟨S²⟩ is 1.03 in ωB97M-V), so the pure singlet's gap may differ much. It's probably about twice as large."}}, "starts_relaxed": {"by DFT": 12}, "in_ωB97X-D3(BJ)": {"parts": [{"part": "Zr", "count": 1, "Hirshfeld_charge_e": -0.6, "Hirshfeld_spin": 1.95}, {"part": "Cl", "count": 1, "distances_Å": {"Zr–Cl": 2.45}, "Hirshfeld_charge_e": -0.4, "Hirshfeld_spin": 0.05}], "zero_point_energy_eV": 0.019, "harmonic_wavenumbers_cm⁻¹": "301", "atoms_Å": "Zr 0.000 0.000 0.000; Cl -2.420 -0.049 -0.378"}}], "notes_on_the_results": {"doubts": ["The doublet of ZrCl lies too close to its quartet to be sure of its spin.", "In the reference determinant of B2GP-PLYP-D3(BJ), ZrCl⁻ is a mixture of spins (⟨S²⟩ is 2.22, against 2.00 for a pure triplet), which makes B2GP-PLYP-D3(BJ) less sure.", "In the reference determinant of B2GP-PLYP-D3(BJ), ZrCl⁻ at the neutral's structure is a mixture of spins (⟨S²⟩ is 2.24, against 2.00 for a pure triplet), which makes B2GP-PLYP-D3(BJ) less sure."]}, "run_times": ["ωB97X-D3(BJ) relaxations of a neutral species, with its vibrations, and its single points in four functionals and with spin–orbit coupling, and its ions at that structure, its Hartree–Fock orbitals and its dipole in small fields, in PySCF, 3 runs (1 to 2 atoms): 20 to 316 s each on 4 vCPUs (AMD EPYC).", "CCSD(T) in a quadruple-zeta basis, in PySCF, 9 runs (1 to 2 atoms): 6 to 272 s each on 4 vCPUs (AMD EPYC, Intel Xeon).", "ωB97X-D3(BJ) relaxations of a cation, with its vibrations, and its single points in four functionals and with spin–orbit coupling, in PySCF, 3 runs (1 to 2 atoms): 14 to 145 s each on 4 vCPUs (AMD EPYC).", "ωB97X-D3(BJ) relaxations of an anion, with its vibrations, and its single points in four functionals and with spin–orbit coupling, in PySCF, 3 runs (1 to 2 atoms): 13 to 375 s each on 4 vCPUs (AMD EPYC)."]}